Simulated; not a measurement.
{"formula": "ZrGaSb", "space_group": "Fdd2", "property": "Bader charges", "method": {"name": "r²SCAN, with Bader's analysis of the density", "program": "our DFT code", "known_error": "In our tests on over 100 crystals, our DFT code's and VASP's mean charges of an element differed by 0.01 e in the median, and by about 0.3 e at most, in perchlorates, where our DFT code's match a calculation with all the electrons."}, "notes": ["A Bader charge is not an oxidation state: in a salt it's usually smaller, and in an alloy it also counts how the atoms share the space.", "Our own script averages the atoms' charges, and gives any maximum of the density on a bond between two like atoms of a non-metal or metalloid to those atoms.", "Electrons between the atoms, as in an electride, count as an atom's unless the density has a maximum there.", "The values leave out spin–orbit coupling."], "values": {"mean_charges_e": {"Zr": 1.29, "Ga": -0.44, "Sb": -0.85}, "mean_basin_volumes_Å3": {"Zr": 16.0, "Ga": 19.4, "Sb": 26.3}}, "structure": {"cell": {"a": 5.493, "b": 9.614, "c": 9.335}, "sites": [["Zr", "8a", 0, 0, 0], ["Ga", "8a", 0, 0, 0.3269], ["Sb", "8a", 0, 0, 0.6613]], "relaxed_in": "r²SCAN", "starting_structure": "a calculated one from the Alexandria database"}, "ground_state": {"method": "r²SCAN", "program": "our DFT code", "energy_above_hull_meV_per_atom": 90, "magnetic_order": "none"}, "run_times": {"this_property": ["Our DFT code, r²SCAN single point with Bader charges (6 atoms, 9×9×9 k-mesh): 20 s on 4 vCPUs (AMD EPYC)."]}}